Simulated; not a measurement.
{"formula": "Ba4AuZn2", "space_group": "Cmcm", "property": "orbital make-up of the electronic states", "method": {"name": "r²SCAN, with Löwdin's projections of the states", "program": "our DFT code", "known_error": "In our tests on 61 crystals, our DFT code and VASP agreed within 0.05 eV on a centre and 1 point on a share nine times in ten, but another choice of orbitals often changes a share by 10 to 60% of itself, and typically moves a centre by 0.1 eV, or by 0.3 for an early metal's d and 0.7 for a metal's p."}, "notes": ["Our DFT code projects the states on free atoms' orbitals, made orthogonal by Löwdin's method, and our own script averages over energy, so counts and shares are approximate.", "A shell's centre is the mean energy of the middle 80% of its filled states, over all its element's atoms, and its marks are the means around their 10% and 90% points. Its count includes its share of the bonds, so a formally empty shell has one too.", "In our tests against measurement (in arXiv:1505.05245 and arXiv:2007.11150), r²SCAN put the d states of Zn and Cd 1.6 to 3.2 eV too high.", "Energies are from the Fermi level, and states are counted down to −12 eV, or −17 for Ba 5p and Zn 3d. A shell may have gaps between its marks, so its centre is a mean and needn't be a level. Weight in a distant band can pull a mark far out, and the centre too.", "Densities of states are of both spins, and are converged to about 5%, except beside narrow peaks and in dips. Those at the Fermi level are averaged over about 0.1 eV, so beside a steep edge they take in its tail.", "The rest of the states lies in shells that aren't named, such as most elements' outer s, or in no orbital, as between the atoms. Most metals' empty p shells aren't projected on, so their neighbours' counts and shares take in part of that weight.", "The empty d shell of Ba is projected on for the shares, and not for the counts.", "The d shell of Ba is wide enough to take in part of the neighbours' states, so its weight at the Fermi level can be too high.", "These states are calculated without spin–orbit coupling, which would split Au 5d and Ba 5p.", "The remaining notes are on the crystal's structure and ground state.", "r²SCAN can give a metal moments that are too large, or that the real one lacks, and can choose the wrong order."], "caution": "The crystal's structure or ground state is in some doubt; see the notes after the results.", "values": {"filled_shells": {"Ba 5p": {"electrons_per_atom": 6.0, "centre_eV": -14.54, "lower_mark_eV": -14.9, "upper_mark_eV": -14.3}, "Au 5d": {"electrons_per_atom": 9.9, "centre_eV": -4.57, "lower_mark_eV": -4.7, "upper_mark_eV": -4.5}, "Zn 3d": {"electrons_per_atom": 10.0, "centre_eV": -7.37, "lower_mark_eV": -7.8, "upper_mark_eV": -7.0}}, "states_at_the_fermi_level_per_eV_per_atom": 0.89, "mean_states_per_eV_per_atom_in_ranges_from_the_fermi_level": {"−1.5 to 0 eV": 0.66, "−0.3 to 0 eV": 0.84, "0 to 0.3 eV": 0.85, "0 to 1.5 eV": 1.15}, "shares_at_the_fermi_level_percent": {"Ba 5d": 69, "Au 5d": 1, "the rest": 30}, "states_at_the_fermi_level_per_eV_per_atom_of_its_element": {"Ba 5d": 1.07, "Au 5d": 0.038, "Zn 3d": 0.007}}, "structure": {"cell": {"a": 4.462, "b": 12.471, "c": 21.6}, "sites": [["Ba", "4a", 0, 0, 0], ["Ba", "4c", 0, 0.4708, 0.25], ["Ba", "8f", 0, 0.266, 0.6369], ["Au", "4c", 0, 0.186, 0.25], ["Zn", "8f", 0, 0.2817, 0.0175]], "relaxed_in": "r²SCAN", "starting_structure": "a calculated one from the Alexandria database"}, "ground_state": {"method": "r²SCAN", "program": "our DFT code", "energy_above_hull_meV_per_atom": 54, "magnetic_order": "ferromagnetic", "kind_of_order_is_decided_in_this_method": false}, "notes_on_the_results": {"notes": ["Within 1.5 eV of the Fermi level the density of states, per eV and atom and averaged over about 0.1 eV, is highest (1.54) at the upper end of that range. Within 1.5 eV of the Fermi level it is lowest (0.15) at the lower end of that range.", "The remaining notes are on the crystal's structure and ground state.", "The magnetic order is undecided, since no order with opposed spins was tried."]}, "run_times": {"this_property": ["Our DFT code, r²SCAN single point with density of states, 4 runs (14 atoms, 243 k-points, 768-point k-mesh for the density of states, spin-polarised): 4.0 to 8.1 min each on 16 vCPUs, summing to 24 min.", "Of these, the runs added for the analysis of the shells (methods run: r²SCAN) used 3.2 vCPU-hours.", "Of these, the runs added for the analysis of the Fermi level (methods run: r²SCAN) used 3.2 vCPU-hours.", "A calculation may also rest on runs that weren't added for it."]}}